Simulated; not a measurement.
{"formula": "Sc2Zn3In3", "space_group": "P-6m2", "property": "Bader charges", "method": {"name": "r²SCAN, with Bader's analysis of the density", "program": "our DFT code", "known_error": "In our tests on over 100 crystals, our DFT code's and VASP's mean charges of an element differed by 0.01 e in the median, and by about 0.3 e at most, in perchlorates, where our DFT code's match a calculation with all the electrons."}, "notes": ["A Bader charge is not an oxidation state: in a salt it's usually smaller, and in an alloy it also counts how the atoms share the space.", "Our own script averages the atoms' charges, and gives any maximum of the density on a bond between two like atoms of a non-metal or metalloid to those atoms.", "Electrons between the atoms, as in an electride, count as an atom's unless the density has a maximum there."], "structure": {"cell": {"a": 6.242, "c": 4.622}, "sites": [["Sc", "1a", 0, 0, 0], ["Sc", "1d", "1/3", "2/3", 0.5], ["Zn", "3j", 0.4901, 0.5099, 0], ["In", "3k", 0.8275, 0.1725, 0.5]], "relaxed_in": "r²SCAN", "starting_structure": "a calculated one from the Open Quantum Materials Database"}, "values": {"mean_charges_e": {"Sc": 1.41, "Zn": -0.42, "In": -0.52}, "mean_basin_volumes_Å3": {"Sc": 12.4, "Zn": 19.4, "In": 24.3}}, "ground_state": {"method": "r²SCAN", "program": "our DFT code", "energy_above_hull_meV_per_atom": 92, "magnetic_order": "none"}, "run_times": {"this_property": ["Our DFT code, r²SCAN single point with Bader charges (8 atoms, 704 k-points): 44 s on 4 vCPUs (Intel Xeon)."]}}